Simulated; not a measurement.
{"formula": "Al7BN8", "space_group": "Cm", "property": "point defect", "of": {"defect": "Sn on Al's site", "site": ["Al", "4b", 0.3422, 0.2446, 0.1726]}, "method": {"name": "r²SCAN supercell at one k-point, searched from several starting structures in PBEsol, corrected for its size, and set against HSE06's band edges, with the energies of the states that are stable or nearly so from a larger supercell of 240 atoms", "program": "VASP 6.6.1, with our DFT code for the band edges and the permittivity, and pydefect 0.10.1 for the correction", "known_error": "Twenty donors' levels were 0.15 eV from measured ones on average, but the seven deeper than 0.1 eV were 0.4 off and the worst 1.4; formation energies were 0.5 eV off for Schottky and Frenkel pairs, nearly all in halides, and a like calculation of neutral oxygen vacancies was 0.8 eV off; those tests had no larger supercell."}, "notes": ["The remaining notes are on the crystal's structure and ground state.", "The gap in r²SCAN is typically 20 to 30% too narrow, by our tests."], "caution": "Some of these results are doubtful; see the notes after them.", "values": {"host_band_gap_eV": 5.09, "stable_charges": [1, 0, -1], "transition_levels": [{"charges": "+1/0", "above_valence_band_eV": 3.88, "below_conduction_band_eV": 1.2}, {"charges": "0/-1", "above_valence_band_eV": 4.06, "below_conduction_band_eV": 1.03}], "formation_energy_with_fermi_level_at_valence_band_top_eV": {"+1": -0.6, "0": 3.28, "-1": 7.34}, "formation_energy_with_fermi_level_in_mid_gap_eV": 1.94, "growth_for_these_energies": {"favours_the_defect": "most", "chemical_potentials_from_elements_at_0_K_eV": {"Sn": 0.0, "Al": -2.23}, "in_equilibrium_with": ["the phases into which the crystal would decompose, in its place", "N₂ gas at 1000 K and 1 bar", "elemental Sn", "solid AlN from the Materials Project"]}, "unpaired_electrons": {"+1": 0, "0": 1, "-1": 0}, "capture_of_a_carrier": {"charge_before": 0, "captures": "hole", "zero_phonon_line_eV": 3.88, "relaxation_energy_eV": 1.28, "mean_phonon_energy_meV": 71, "huang_rhys_factor": 18.0, "classical_barrier_to_nonradiative_capture_eV": 1.32, "emission_peak_if_radiative_eV": 2.6, "emission_width_at_300_K_eV": 0.76}}, "structure": {"cell": {"a": 9.765, "b": 6.091, "c": 7.182, "beta": 132.7}, "sites": [["Al", "2a", 0, 0, 0], ["Al", "2a", 0.0951, 0, 0.6771], ["Al", "2a", 0.5158, 0, 0.004], ["Al", "4b", 0.2637, 0.2519, 0.5113], ["Al", "4b", 0.3422, 0.2446, 0.1726], ["B", "2a", 0.5887, 0, 0.6741], ["N", "2a", 0.3235, 0, 0.0039], ["N", "2a", 0.4203, 0, 0.6709], ["N", "2a", 0.7938, 0, 0.9766], ["N", "2a", 0.9055, 0, 0.6749], ["N", "4b", 0.0727, 0.2707, 0.5221], ["N", "4b", 0.1504, 0.2458, 0.1743]], "relaxed_in": "r²SCAN", "starting_structure": "an ordered model of a disordered alloy, made by putting other elements into a structure from the Materials Project or the Crystallography Open Database and relaxing it with the learned potential PET-OMat"}, "ground_state": {"method": "r²SCAN", "program": "our DFT code", "energy_above_hull_meV_per_atom": 136, "magnetic_order": "none"}, "notes_on_the_results": {"notes": ["Charges from +1 to −1 were calculated, in a supercell of 96 atoms whose images lie 9.8 Å apart. There, at one mean-value k-point, away from Γ, VASP relaxed 55 defect structures with PBEsol, and then, with r²SCAN, the best at each charge that the defect held. A relaxation stops, often at its first step in the second functional, once it is predicted to gain under 4 meV more in the first or 8 meV in the second, and that gain is counted. One that runs out of steps may have up to 50 meV left. The size correction (after Kumagai and Oba) uses a static permittivity of 8.9 to 9.6 by axis. Each of three sites of Al had its own search through the charges. The numbers here are for the site Al5, on which the defect costs least in r²SCAN, to within 0.05 eV, at a charge of 0. Of the five sites that Al has, only three were calculated.", "Aligned by the mean electrostatic potential, HSE06's valence-band top lies 0.67 eV below r²SCAN's, and its conduction-band bottom 0.06 eV above r²SCAN's, whose gap is 4.35 eV with the supercell's settings. Unless it is said below, a deep level stays put while those edges move, so its depth changes by that edge's shift.", "With r²SCAN, VASP also relaxed the states that are stable or nearly so in a larger supercell, of 240 atoms whose images lie 14.4 Å apart, and corrected them likewise. That changed their energies by −0.02 eV at +1, −0.03 eV at 0 and −0.02 eV at −1. The results include those changes, while the structures, the relaxation that follows a capture and any other state's energy are the first cell's. Counting from the valence-band top, the first cell alone gave (+1/0) at 3.89 eV; (0/−1) at 4.05 eV.", "At a charge of +1, it has 4 N at 2.01 to 2.07 Å, where Al had 4 N at 1.85 to 1.93 Å. At a charge of 0, with one unpaired electron and 69% of the atoms' spin on two N and one Sn, it has 4 N at 2.07 to 2.12 Å, where Al had 4 N at 1.85 to 1.93 Å. At a charge of −1, it has 4 N at 2.11 to 2.16 Å, where Al had 4 N at 1.85 to 1.93 Å, and lies 0.3 Å off the site.", "These energies put the crystal 136 meV per atom above its competing phases of other formulas, so it is taken as level with them, which narrows the chemical potentials' range or fixes them.", "At a charge of 0 the defect can capture a hole from the valence-band top, which frees 3.88 eV. The atoms then move, by 2.5 amu^½ Å in mass-weighted distance, and give 1.28 eV to phonons, so the emission peaks at 2.60 eV. Of that relaxation, 0.24 eV is the correction for the cell's size, mostly for the ions' polarisation beyond it. The motion and its forces are only those within the cell. By the forces that set off that motion, the phonons' mean energy is 71 meV, and so the Huang–Rhys factor is 18. That makes the band 0.71 eV wide at half its height in the cold, and 0.76 eV at 300 K. The two states' parabolas cross 1.3 eV up, which is the classical barrier to capture without light. Any error in HSE06's gap passes into these energies. Stiff modes rule the phonons' mean energy, so the Huang–Rhys factor is a lower bound. In our tests in GaN, this method's emission peaks were 0.15 to 0.9 eV too low.", "The levels on the other sites are only for information, and are from r²SCAN's energies in the first supercell, counted from HSE06's valence-band top. On Al4 it costs 0.20 eV more in mid-gap, and has (+1/0) at 3.97 eV; (0/−1) at 4.12 eV. On Al3 it costs 0.38 eV more in mid-gap, and has (+1/0) at 4.04 eV; (0/−1) unsettled at 4.40 eV.", "N₂ is taken as no richer than at 1000 K and 1 bar, and all else is at 0 K. With the Fermi level less than 0.60 eV above the valence-band top its energy is below zero, so it would form until it had pushed the Fermi level back. No growth is in equilibrium with so unstable a crystal. Its own atoms' chemical potentials are on average 0.14 eV higher than those that are used, and one element's may be many times that, which would shift the formation energies, but not the levels.", "The charge 0 is stable by only 0.09 eV, which is within this method's error, so it may not be stable at all. Only the nearest neighbours are listed, so longer bonds may be left out. An element's sites are numbered in the order in which the structure lists them. HSE06 often makes so wide a gap too narrow, by a few tenths of an eV or, in the widest, by over 2 eV, so levels may lie further from one edge or both than is given, and one just inside the true gap may be missed. The edges' error also passes into the formation energies of charged states, and of those with a shallow or localised carrier.", "The functionals r²SCAN, HSE06 and DD-RSH-CAM agree that this defect can turn positive (a donor level) or negative (an acceptor level), and that it is stable at a charge of +1, 0 and −1. A level counts here however deep it is, and needn't dope the crystal. Of the levels that can be compared, (0/−1) differs most: r²SCAN, HSE06 and DD-RSH-CAM put it 80%, 77% and 76% of the way up their gaps, and differ by 4% of the gap. These results aren't independent: each hybrid starts from r²SCAN's structures and spins and tries no other charge, and r²SCAN takes HSE06's band edges.", "Across a series of dopants on Al's site in this crystal, r²SCAN, HSE06 and DD-RSH-CAM agree on the trend of the levels that all three give as values. Among 6 dopants, 19 pairs of those levels have the same charges and lie at least 5% of the gap apart in some functional, and all three put 19 of these pairs in the same order. That leaves out any level that one of them doesn't settle, on which they may agree less. On whether a dopant can turn positive, negative, both or neither anywhere in the gap, they agree for 6 of the 6 whose stable charges all three give."]}, "run_times": {"this_property": ["Our DFT code, r²SCAN single point (16 atoms, 4×4×4 k-mesh): 10 s on 4 vCPUs (AMD EPYC).", "Our DFT code, HSE06 single point (16 atoms, 32 k-points): 18 s on 16 vCPUs (AMD EPYC).", "Our DFT code, r²SCAN single point with band energies (16 atoms, 108 k-points, bands at 4 k-points): 11 s on 4 vCPUs (AMD EPYC).", "Our DFT code, r²SCAN DFPT Γ-point phonons, permittivity and Born charges with their ground state (16 atoms, 4×4×4 k-mesh, further k-points of its own for the field's response): 24 s on 16 vCPUs (AMD EPYC).", "pydefect, finite-size charge corrections, 66 runs: 2 to 4 s each on 4 vCPUs, summing to 2.5 min.", "Its runs, timed or not, include those on the perfect crystal, and any on an element, but not those behind its hull of competing phases."]}}